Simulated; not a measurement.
{"formula": "PaPuO4", "space_group": "R-3m", "property": "effective masses", "method": {"name": "r²SCAN without spin–orbit coupling or phonons, as the bare bands' conductivity masses, averaged over each edge's carriers at 300 K", "program": "The DFT code and BoltzTraP2 26.3.1"}, "notes": ["A carrier's mass is the harmonic mean over directions.", "The distance to the next band is the least at one k-point, among the states within 0.1 eV of the edge.", "The masses are averaged over magnetic domains.", "The moments are held in their order, which a real crystal may have lost at 300 K. Another order, even of nearly the same energy, can halve or double a heavy mass.", "In reality an actinide's 5f bands are much changed by spin–orbit coupling and by correlation, which are left out, so the figures for any edge that is made of them are only a rough guide.", "The remaining notes are on the crystal's structure and ground state.", "Few compounds of Pa have been made, so a missing competing phase is likelier than usual.", "A partly filled 5f shell has several states in r²SCAN, and a calculation can end in one that is up to 0.1 eV per atom above the lowest, with another gap and another ranking of the magnetic orders.", "r²SCAN puts the filled 5f levels of plutonium too high and the empty ones too low, so the real gap may be much wider than r²SCAN's, as it was by 1.5 to 2 eV in our tests of three dioxides.", "The ground state's two gaps alone don't show whether spin–orbit coupling has inverted the bands.", "With spin–orbit coupling a gap in r²SCAN is usually too narrow, unless the bands are inverted, so it needn't be nearer the real one than the gap without.", "r²SCAN can choose the wrong magnetic order, or give one to a crystal that really has none."], "caution": "Some of these results are doubtful; see the notes after them.", "values": {"electron_mass_mₑ": 3.6, "electron_masses_by_direction_mₑ": {"in the ab plane": 3.1, "along c": 5.3}, "electron_density_of_states_mass_mₑ": 4.9, "effective_density_of_conduction_states_at_300_K_per_cm3": 2.7e+20, "distance_to_the_next_conduction_band_of_its_spin_eV": 0.02, "hole_mass_mₑ": 5.5, "hole_masses_by_direction_mₑ": {"in the ab plane": 5.9, "along c": 4.8}, "hole_density_of_states_mass_mₑ": 8.3, "effective_density_of_valence_states_at_300_K_per_cm3": 6e+20, "distance_to_the_next_valence_band_of_its_spin_eV": 0.0}, "structure": {"cell": {"a": 3.886, "c": 18.689}, "sites": [["Pa", "3a", 0, 0, 0], ["Pu", "3b", 0, 0, 0.5], ["O", "6c", 0, 0, 0.1173], ["O", "6c", 0, 0, 0.3682]], "relaxed_in": "r²SCAN", "starting_structure": "a calculated one from the Alexandria database"}, "ground_state": {"method": "r²SCAN", "program": "dft", "energy_above_hull_meV_per_atom": 0, "magnetic_order": "antiferromagnetic"}, "notes_on_the_results": {"notes": ["Spin–orbit coupling, which is left out, takes much of r²SCAN's gap, so the real masses may be far from these, and even several times lighter.", "The gap of these bands, 0.43 eV, is well under HSE06's, 2.01, so their edges may be other states than the real ones, or have other shapes.", "The magnetic cell is twice as large as the crystal's primitive cell. That folds the bands, so the next band can be the same one, brought from another wavevector.", "The remaining notes are on the crystal's structure and ground state.", "The ground state's moments on plutonium are the spins alone, without the orbital moments that spin–orbit coupling brings. The real moments on plutonium, and their order, may be quite different, or they may vanish.", "In its magnetic order, a distortion strains the crystal by up to 0.4%, which is averaged out in the structure that is given."], "on_the_method": {"known_error": "We have no test on magnets or on bands as narrow as its electrons' and holes', whose masses depend strongly on the functional, and whose real carriers often hop as small polarons."}}, "run_times": {"this_property": ["r²SCAN single point with band energies, 5 runs (12 atoms, 256 k-points, spin-polarised): from 25 s (bands at 183 k-points) to 75 s (bands at 320 k-points) on 16 vCPUs, summing to 4.0 min.", "BoltzTraP2, band interpolation and Boltzmann transport (12 atoms, 16 bands, 535 irreducible k-points): 9 s on 4 vCPUs (AMD EPYC).", "Together these used 64 vCPU-minutes."]}}